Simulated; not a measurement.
{"formula": "La5MgIr3O16", "space_group": "P-1", "property": "band gap", "method": {"name": "HSE06, without phonons or spin–orbit coupling", "program": "dft", "known_error": "In our one test on a magnet of a 4d or 5d metal HSE06's gap was about 2 eV wider than the measured one, and in 44 magnetic insulators of 3d metals it missed by 0.7 eV on average."}, "notes": ["Whether the gap is direct is judged in the zone of the magnetic cell, which is twice as large as the crystal's primitive cell and folds its bands.", "HSE06 with spin–orbit coupling isn't set up here for magnets.", "Spin–orbit coupling, which is left out, may change this gap.", "An atomic sphere holds only a third to three quarters of a 4d or 5d ion's spin.", "The remaining notes are on the crystal's structure and ground state.", "r²SCAN can choose the wrong magnetic order, or give one to a crystal that really has none."], "caution": "Some of these results are doubtful; see the notes after them.", "structure": {"cell": {"a": 5.665, "b": 5.68, "c": 9.987, "alpha": 93.99, "beta": 93.48, "gamma": 91.37}, "sites": [["La", "1a", 0, 0, 0], ["La", "2i", 0.0317, 0.5101, 0.7026], ["La", "2i", 0.4849, 0.9733, 0.2997], ["Mg", "1h", 0.5, 0.5, 0.5], ["Ir", "1b", 0, 0, 0.5], ["Ir", "2i", 0.4476, 0.4474, 0.1117], ["O", "2i", 0.071, 0.0726, 0.6866], ["O", "2i", 0.1961, 0.289, 0.4678], ["O", "2i", 0.2077, 0.6933, 0.1338], ["O", "2i", 0.2287, 0.2236, 0.178], ["O", "2i", 0.2915, 0.8017, 0.4986], ["O", "2i", 0.2988, 0.7842, 0.8652], ["O", "2i", 0.3187, 0.3112, 0.932], ["O", "2i", 0.4641, 0.461, 0.699]], "relaxed_in": "r²SCAN", "starting_structure": "a guess, made by putting other elements into another crystal's structure, and relaxing or resizing it with learned potentials"}, "values": {"band_gap_eV": 1.19, "gap_type": "direct", "least_direct_gap_eV": 1.19, "band_gap_with_spin_orbit_eV": null, "sizes_of_the_largest_moments_within_atomic_spheres_μB": {"Ir": 0.84, "O": 0.25}}, "ground_state": {"method": "r²SCAN", "program": "dft", "energy_above_hull_meV_per_atom": 0, "band_gap_eV": 0.23, "magnetic_order": "antiferromagnetic"}, "notes_on_the_results": {"notes": ["HSE06's state is the lower of two that were found with the d or f orbitals filled differently, by 3 meV per atom.", "HSE06 can hold up moments and open a false gap in a compound of a 4d or 5d metal that is really a metal, as many ruthenates and molybdates are.", "The remaining notes are on the crystal's structure and ground state.", "The ground state leaves out spin–orbit coupling, which is strong on Ir, and can change or remove the moments, and with them the order and any gap.", "By the formula's charges, its Ir has four 5d electrons, and in an octahedron spin–orbit coupling usually leaves such an ion with no moment (J = 0). So the real crystal may well have no moments on Ir, and no order of them. In our tests K₂OsBr₆ and Ba₂YIrO₆ kept their moments even with the coupling, though both are really non-magnetic (Warzanowski et al., doi:10.1103/PhysRevB.108.125120, 2023; and Hammerath et al., arXiv:1707.06027, 2017).", "A further run with spin–orbit coupling ended with markedly other moments than the ground state's, which may or may not be the coupling's doing."]}, "run_times": {"this_property": ["HSE06 single point with band energies (50 atoms, 12 k-points, bands at 7 k-points, spin-polarised): 1.8 min on 32 vCPUs (AMD EPYC).", "PBEsol+U single point, 7 runs (50 atoms, 4 k-points, spin-polarised): 28 to 41 s each on 4 vCPUs (AMD EPYC), summing to 4.3 min.", "PBEsol+U search for the lowest filling of the orbitals (50 atoms, 4 k-points, spin-polarised, light settings): 9.8 min on 16 vCPUs (AMD EPYC).", "HSE06 single point with band energies, 2 runs (50 atoms, 12 k-points, bands at 7 k-points, spin-polarised): 59 to 62 min each on 32 vCPUs (AMD EPYC).", "Together these used 68 vCPU-hours."]}}